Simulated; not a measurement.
{"film": "Mo5Si3", "face": "Mo₅Si₃(110)", "precursor": "MoO2Br2", "co_reactants": ["Si2H6"], "about": "A calculated cycle of thermal atomic layer deposition (ALD), in growth on one face of the film itself, so it says nothing of nucleation on another material. Its values are calculated, and use a measurement only where they say so. The precursor and the process may never have been tried, and volatility wasn't calculated. * marks an adsorbed species, (g) a gas and (s) a solid. Formulas show which atoms are joined, and no multiple bonds.", "caveat": "In rev-vdW-DF2's tests of this slab with Cl, CO and an adatom, a finer k-mesh than the energies' moved an energy of adsorption by up to 0.01 eV (0.7%), a wider cell (where the site was the same) by 0.010 eV (0.5%), and more held layers by 0.11 eV (5.8%), where the percentages are of those energies' mean size.", "series": ["Thermal ALD on Mo₅Si₃(110) with Si2H6, in which the metal's precursor changes", "Thermal ALD on Mo₅Si₃(110) from MoO2Br2, in which the co-reactant changes", "Thermal ALD from MoO2Br2 and Si2H6, in which the film or its face changes"], "conditions": "MoO2Br2 at 10 Pa for 2 s, then Si2H6 at 100 Pa for 10 s, each followed by 5 s in vacuum.", "method": {"slab": "The slab was cut from the crystal at rev-vdW-DF2's lattice (a = 9.661, c = 4.905 Å), and is 6.8 Å thick, with its lowest 39% of atoms held and Si outermost. In rev-vdW-DF2 it had the lowest surface energy of 18 endings of 3 low-index faces that aren't polar, each in its smallest cell, at chemical potentials midway between those of the film's equilibria with its two neighbouring solids.", "dft": "Plane-wave PAW DFT in our DFT code. Each adsorbed fragment and each step was calculated alone on a slab about 11 to 14 Å wide. Learned potentials proposed poses and paths, and rev-vdW-DF2 gave the structures and the adsorbates' harmonic vibrations. r²SCAN+rVV10, optB88-vdW and RPBE are single points on those. optB88-vdW is close kin to rev-vdW-DF2, so their agreement shows little. RPBE has no dispersion, and can leave a molecule unbound on those structures, which acts as a false barrier to its landing, so its kinetics means little for bulky precursors.", "network": "The steps were listed by rule: the loss of each ligand, the scissions of small fragments, chosen transfers of H and of ligands, and the ways to volatile products. A step outside that list may be faster. A metal complex or silane that any of our cycles doses is taken only in the pose in which it lands, even where a step makes it on the face. Some have a form that is lower by 0.2 to about 2 eV, so such a step can be far too slow.", "rates": "Harmonic transition-state theory, on the adsorbates' own modes less a saddle's lowest, with those under 50 cm⁻¹ raised to that, and ideal gases with their full entropy. There's no tunnelling, and equivalent paths count once. Diffusion and a molecule's landing in its adsorbed state are assumed to have no barrier. An atom joins or leaves a solid, with no barrier, as a bare adatom. On a flat face a lone one usually lies well above the solid, so the last ligand may leave more easily at a real step or island. A metal atom can also do so with one of the face's O, as at a kink, and in a further run with one halogen. Either can give etching, which may or may not be real. Where DFT's layers of a compound film's own elements, or of Al or Zn, gather into islands, atoms also pass straight between those and the solids, which can speed etching as well as growth, though a step's values are a lone adatom's. Other atoms first have to leave theirs.", "simulation": "Our own mean-field rate equations, with 15 sites a nm² and nothing fitted to measurements, ran from the clean face for up to 100 cycles. Residues can go on building up for thousands, so even a growth that isn't marked as still changing may later fall, or stop. By-products never return, one with a metal, Si or B but no C or H leaves no faster than its vapour pressure in that functional allows (where it isn't also a reactant, and the calculated solids and 100 Pa of O2 can make it up; RPBE's is often many powers of ten above the others', and can give false etching), and the face keeps its structure. In a cycle, residues stay on top and block the face, and a solid that their chemical potentials favour is only noted. The precursor was also run by itself, on the steps that all its cycles on this face share, and once more with its metal's carbides, nitrides, oxides and phosphides free to grow and one atomic layer of the film within reach. Any carbon of its own can also become graphite, with no barrier, in a third such run, and in no other. In those three its own O, and its N except on a nitride, are crowded as its other fragments are. No other solid has a surface of its own, so the model can miss the growth of an oxide that ends a real window. The cycles ended sooner only where they repeated exactly, or were very slow to integrate. Any others are marked as still changing if their deposit varied by over 5% plus 0.005 atoms a nm² in the last 30, unless they swing. A swing's mean can depend on the time steps. The metal and each calculated compound of the film's two elements can grow, with no barrier to nucleation or to mixing, though a bare metal atom reaches a compound only through its pure solid, and one atomic layer of the earlier film can react in each cycle, or in the whole of a reactant's run by itself. Many windows rest on that depth. Si or B that nothing takes up stays adsorbed, so its dose limits itself by assumption. Bare foreign adatoms that are under 1e-20 a site name no solid, unless the face also holds islands of them, or bare carbon chains.", "crowding": "A fragment's binding weakens as in DFT's layers of it, or of one with the same two or more atoms other than H, and steeply beyond the densest, which a small cell can make too sharp for a large ligand. Any other, and NH3, is raised by the layer's spreading pressure times its van der Waals footprint, and if it's volatile by at most its binding. Any attraction in DFT's layers is left out, unless single atoms gather into islands. A gas with a calculated vapour pressure counts as volatile above 1e-4 Pa, a sharp switch that can itself start or stop the growth. Only this cycle's own layers lend their curves, so another cycle on this face may crowd the same fragment differently. A molecule that may lie on top of the layer takes almost no room, so one that evaporates slowly can pile up past a layer. A metal complex's saddle is raised as its reactants are, and any other by the mean of its two sides. There are no hydrogen bonds between unlike species, so NH3 and H2O are hindered too much. In 5678 of our rev-vdW-DF2 calculations of a fragment or a saddle in a layer of another, made after this rule was chosen, the mean rise was 0.52 eV, and 0.80 eV by this rule, whose mean error was 0.50 eV (77% of the rises' mean size). 40% of those layers were of O, CO, Cl or F, and 75% on pure metals. A full layer can jam, since a step's products need their whole size in it, which can give a false lack of growth. Growth can be very sensitive to those sizes: making one residue 7% smaller cut one cycle's a hundredfold, and giving fragments that differ only in H their own sizes, in place of one, moved some onsets by over 200 K, in several functionals alike. The model also assumes that H crowds only H, that bare metal atoms crowd only each other, that a co-reactant's own O, N, halogen, Si, B, Al or Zn species crowd only each other (but for O beside a halide or oxide precursor), and that all the rest crowd each other. In DFT's layers those groups do crowd each other. The assumption stands in for a real layer's defects and for reactions on top of it, so the groups' amounts can add up to more than a real face holds. One further run has a single group."}, "checks_against_measurements": ["This model missed our pass mark against published processes (70% of each outcome right, and temperatures within 50 K, better than guessing their median and 75% in order). So did an earlier version, whose cases guided its changes. It ran at its own doses, on flat faces, and is fitted to no case, but wasn't built blind to any. Growth counted, self-limited or not, at any temperature that the paper tried, unless one foreign solid stayed favoured. The figures are rev-vdW-DF2's. Its new cases are too few for a pass. Of 6 processes that grew the metal, it grew it in 3, but all of those are just old cases with one more dose. In 6 that grew an oxide or a nitride, it grew no metal, but nothing else either. For 7 precursors, its temperatures of decomposition were a mean 219 K from the published ones (42% of the absolute temperature; +162 K with its sign), or 120 K (23%; +40 K) if their carbon can become graphite, against 85 K for guessing their median. Many of the published ones are only upper bounds, and one is disputed. On the old cases, which are no test of the changes, it grew the metal in 19 of the 24 that did (RPBE in 4, and rev-vdW-DF2 in 2 if every adsorbate crowds every other), and wrongly in 3 of the 11 that didn't. It was off by 78 K (16%; +58 K) in 18 lowest reported temperatures of growth, against 47 K for guessing, and by 267 K (50%; +255 K) in 8 of decomposition, or 126 K (24%; +37 K) with graphite, against 86 K. Temperatures outside 50 to 650 °C count as those ends, and without graphite 9 of the 15 precursors didn't decompose below 650 °C. Most of the processes that grew the metal burn the ligands of Ru, Rh or Ir, and none confirms the model's growth from a chloride, or of a silicide or an aluminide.", "The model also missed our pass mark on published processes for Co, Cu, Ni, Pt, W and four nitrides, with no silicide or aluminide among them. They were listed beforehand, but the model was then changed after runs on closely related cycles, and a few weren't calculated. In rev-vdW-DF2 it grew the metal in 13 of 15 that did (7 if every adsorbate crowds every other, and 4 in RPBE), though two of those were only a Cu precursor's own decomposition. The count stayed at 13 until more of nitrogen's steps were added, which made it 14, but that came after these results had been seen, so the gain is no test. It grew the metal in just 2 of 12 more that had been set aside as poorer tests. It grew a conducting nitride in 2 of 10 that did, and only from 450 °C. Of 28 that gave an oxide, another nitride or nothing, it wrongly grew the conductor in 11 (4 with that crowding), and nothing in 14. With O₂ or O₃ as the only co-reactant, all 12 processes of Co, Cu, Ni and W really gave oxides, but it gave the metal in 7. It was off by a mean 122 K (23% of the absolute temperature; +89 K with its sign) in 11 lowest reported temperatures of growth, most of all on the nitrides, against 79 K for guessing their median. In 11 temperatures of decomposition, many only bounds and none on Cu or Ni, it was off by 264 K (51%; +264 K), or 135 K (26%; +84 K) with graphite, against 66 K. Those figures count as 650 °C the 2 that didn't grow below that, and the 7 that didn't decompose (1 with graphite).", "Against the tabulated enthalpies of 26 whole reactions of 12 precursors (halides, carbonyls and RuO₄), for each molecule of precursor, the mean absolute error was 1.57 eV (47% of the mean size) in rev-vdW-DF2, 1.59 (47%) in r²SCAN+rVV10, 1.94 (57%) in optB88-vdW and 1.76 (52%) in RPBE. Every one was too far uphill in every method, so the methods' spread doesn't show this error. VASP repeated three of them in all but RPBE, and was a further 0.05 to 0.36 eV uphill (2% to 13% of the error). In rev-vdW-DF2, 93 differences between them of over 0.3 eV (5.1 on average) were 15% off, and 95% had the right sign. So rev-vdW-DF2 missed our pass mark (0.5 eV and 15%). For 3 that burn two precursors' ligands, the mean absolute error was 5.53 eV (8.9% of the mean size) in rev-vdW-DF2, 4.46 (7.1%) in r²SCAN+rVV10, 5.67 (9.1%) in optB88-vdW and 4.88 (7.8%) in RPBE. So rev-vdW-DF2 missed our pass mark (the same).", "Against 15 barriers of small molecules on Ru, Rh, Ir and NiAl, derived from measurements (three are those of functionals that match molecular beams, one of them RPBE), the mean absolute error was 0.41 eV (46% of the mean size) in rev-vdW-DF2, 0.50 (55%) in r²SCAN+rVV10, 0.35 (39%) in optB88-vdW and 0.16 (18%) in RPBE. On average rev-vdW-DF2 put the 7 from the gas 0.56 eV (77%) too low, the 5 splittings on the surface 0.29 eV (31%) too low and the 3 recombinations 0.28 eV (22%) too high. In rev-vdW-DF2, 29 differences between them of over 0.2 eV (0.87 on average) were 58% off, and 86% had the right sign. So rev-vdW-DF2 missed our pass mark (0.2 eV and 25%, with differences under 50% off and 85% right in sign). RPBE met it. Trends between faces are barely tested. No measured case had a halogen, a precursor or a large ligand, or was on Mo or a silicide.", "Against 9 binding energies of H, O and small molecules on Ru, Rh and Ir, derived from measurements, the mean absolute error was 0.33 eV (29% of the mean size) in rev-vdW-DF2, 0.49 (43%) in r²SCAN+rVV10, 0.33 (29%) in optB88-vdW and 0.29 (25%) in RPBE. In rev-vdW-DF2, all of them were too strong. RPBE's error is mostly that of NH₃ and two alkanes, which it binds too weakly or not at all. In rev-vdW-DF2, 7 differences between them of over 0.2 eV (0.61 on average) were 25% off, and 100% had the right sign. So rev-vdW-DF2 missed our pass mark (0.2 eV and 25%, with differences under 50% off and 85% right in sign). Trends between faces are barely tested. No measured case had a halogen, a precursor or a large ligand, or was on Mo or a compound."], "this_network": {"fragments": 47, "steps": {"with a saddle": 59, "with no saddle on their lowest proposed path": 6, "with an estimated top": 7, "dropped, since a fragment of theirs falls apart by itself": 2}, "layers": 8}, "how_steps_are_given": "Each functional's list is the reaction energy and the barrier (electronic, in eV), and log10 of the rate constant per second at 200, 300 and 400 °C. All are for the bare face, and count from reactants that lie apart, so crowding changes them. A rate is the constant times each reactant's coverage, and a landing's is for one site at its dose's pressure. The bonds and the prefactor are rev-vdW-DF2's, and the prefactor goes with the electronic barrier at 300 °C. The lists of fastest steps rank only scissions, chosen transfers and desorption, and not additions or most other reverse steps, which may be faster.", "cycle": {"simulation": "rev-vdW-DF2's at 575 °C", "outcome": "self-limited growth, off the film's composition, with solid SiO2 favoured", "its last cycle's balance for each Mo atom, to two figures, without traces but with side reactions, which an endless supply of gas can make huge": "1.4 MoO2Br2(g) + 2.7 Si2H6(g) → MoSi2(s) + 0.065 MoOBr3(g) + 0.33 MoOBr2(g) + 0.97 SiBr2(g) + 2.4 SiO(g) + 8 H2(g)", "route": "One closed route along that cycle's net flows, for one unit of MoSi2. Others run beside it, so its net reaction needn't be the balance.", "net": {"reaction": "MoO2Br2(g) + 5/2 Si2H6(g) → MoSi2(s) + SiBr2(g) + 2 SiO(g) + 15/2 H2(g)", "electronic energy, and free energy at 200, 300 and 400 °C with each gas at 1 bar, in eV": {"rev-vdW-DF2": [0.94, -3.21, -4.0, -4.78], "r²SCAN+rVV10": [1.88, -2.27, -3.06, -3.85], "optB88-vdW": [1.46, -2.7, -3.48, -4.27], "RPBE": [1.76, -2.39, -3.17, -3.96]}, "agreement": "The functionals agree on the sign at 300 °C, where they differ by up to 0.94 eV, or 27% of its mean size.", "by_other_methods": {"about": "Enthalpy at 298 K, partly from measurement. The gases and the solid's free atoms are in each method, in Gaussians, with rev-vdW-DF2's vibrations. The atoms condense by their elements' measured enthalpies of sublimation (CRC Handbook, 2000), and a compound forms from its elements in rev-vdW-DF2. It has no spin–orbit coupling, whose lowering of a heavy atom would put deposition further downhill. No rate or simulation uses it. Against the tabulated enthalpies of 12 reductions of gaseous halides and oxides by H₂, the mean absolute error was 0.46 eV (20% of the mean size) in ωB97M-V, 0.55 (23%) in ωB97M(2) and 0.35 (15%) in CCSD(T). So ωB97M-V missed our pass mark (0.5 eV and 15%). On the 26 reactions by which the slabs' methods were checked, the mean absolute error was 0.72 eV (21% of the mean size) in ωB97M-V, 0.85 (25%) in ωB97M(2) and 0.32 (9.4%) in CCSD(T). On the 3 that burn ligands, the mean absolute error was 1.68 eV (2.7% of the mean size) in ωB97M-V, 1.68 (2.7%) in ωB97M(2) and 0.32 (2.1%) in CCSD(T) (on the 1 that gave a value). No scored case had Rh or Ir.", "enthalpy_at_25_°C_eV": {"CCSD(T)": -0.39, "ωB97M-V": -0.85, "ωB97M(2)": 0.11}}}, "doses": [{"dose": "MoO2Br2", "sum": "MoO2Br2(g) + 3 Si* → MoSi2(s) + SiBr2(g) + 2 O*", "steps": [{"step": "MoO2Br2(g) → MoO2Br2*", "rev-vdW-DF2": [-2.96, 0.0, 3.7, 3.6, 3.6], "r²SCAN+rVV10": [-3.33, 0.0, 3.7, 3.6, 3.6], "optB88-vdW": [-2.85, 0.0, 3.7, 3.6, 3.6], "RPBE": [-0.96, 0.0, 3.7, 3.6, 3.6]}, {"step": "MoO2Br2* → MoO2Br* + Br*, with no saddle by assumption", "note": "Many starts of MoO2Br2* fell apart as they relaxed on the learned potential PET-MAD, so the simulation lets it split and rejoin with no saddle, beside any path that has one. DFT didn't test that.", "reaction_energy_eV": {"rev-vdW-DF2": -0.78, "r²SCAN+rVV10": -0.75, "optB88-vdW": -0.81, "RPBE": -0.83}}, {"step": "MoO2Br* → MoO2* + Br*", "note": "Its lowest proposed path only rose, with no saddle, so the barrier is a lower bound for that path.", "rev-vdW-DF2": [0.05, 0.4, 8.8, 9.6, 10.1], "r²SCAN+rVV10": [0.11, 0.46, 8.2, 9.0, 9.6], "optB88-vdW": [0.01, 0.35, 9.3, 10.0, 10.5], "RPBE": [-0.24, 0.04, 12.6, 12.7, 12.8], "log10_prefactor": 13.0}, {"step": "MoO2* → MoO* + O*", "rev-vdW-DF2": [-0.22, 0.32, 9.1, 9.7, 10.2], "r²SCAN+rVV10": [-0.25, 0.36, 8.7, 9.4, 9.9], "optB88-vdW": [-0.22, 0.32, 9.2, 9.8, 10.2], "RPBE": [-0.27, 0.22, 10.2, 10.6, 10.9], "bonds_at_the_saddle": "Mo–O 3.18 Å", "log10_prefactor": 12.6}, {"step": "MoO* → Mo(s) + O*, as at a kink, with no saddle by assumption", "reaction_energy_eV": {"rev-vdW-DF2": -1.42, "r²SCAN+rVV10": -1.5, "optB88-vdW": -1.4, "RPBE": -0.92}}, {"step": "1/2 Mo(s) + Si* → 1/2 MoSi2(s)", "times": "2", "reaction_energy_eV": {"rev-vdW-DF2": -0.9, "r²SCAN+rVV10": -0.98, "optB88-vdW": -0.83, "RPBE": -0.88}}, {"step": "Br* + Si* → SiBr*", "rev-vdW-DF2": [0.26, 1.01, 2.1, 3.9, 5.3], "r²SCAN+rVV10": [0.26, 1.18, 0.2, 2.4, 4.0], "optB88-vdW": [0.2, 0.95, 2.7, 4.5, 5.7], "RPBE": [0.1, 1.1, 1.1, 3.1, 4.6], "bonds_at_the_saddle": "Si–Br 2.64 Å", "log10_prefactor": 12.8}, {"step": "SiBr* + Br* → SiBr2*", "rev-vdW-DF2": [0.48, 1.05, 1.7, 3.6, 5.0], "r²SCAN+rVV10": [0.52, 1.16, 0.5, 2.6, 4.1], "optB88-vdW": [0.44, 1.04, 1.8, 3.7, 5.1], "RPBE": [0.39, 1.02, 2.0, 3.9, 5.2], "bonds_at_the_saddle": "Br–Si 2.74 Å", "log10_prefactor": 12.9}, {"step": "SiBr2* → SiBr2(g)", "rev-vdW-DF2": [2.64, 2.64, -10.1, -5.4, -2.1], "r²SCAN+rVV10": [2.96, 2.96, -13.5, -8.2, -4.5], "optB88-vdW": [2.63, 2.63, -10.0, -5.3, -2.0], "RPBE": [1.8, 1.8, -1.2, 2.0, 4.2], "log10_prefactor": 17.8}]}, {"dose": "Si2H6", "sum": "5/2 Si2H6(g) + 2 O* → 2 SiO(g) + 15/2 H2(g) + 3 Si*", "steps": [{"step": "Si2H6(g) → SiH3SiH2* + H*", "times": "5/2", "note": "No minimum was found for Si2H6*, whose pieces stand for it.", "rev-vdW-DF2": [-2.02, 0.0, 5.0, 5.0, 4.9], "r²SCAN+rVV10": [-2.23, 0.0, 5.0, 5.0, 4.9], "optB88-vdW": [-1.83, 0.0, 5.0, 5.0, 4.9], "RPBE": [-1.02, 0.0, 5.0, 5.0, 4.9]}, {"step": "SiH3SiH2* → SiH2* + SiH3*", "times": "5/2", "rev-vdW-DF2": [-0.72, 0.34, 9.3, 9.9, 10.3], "r²SCAN+rVV10": [-0.66, 0.38, 8.9, 9.5, 10.0], "optB88-vdW": [-0.79, 0.44, 8.2, 9.0, 9.5], "RPBE": [-0.7, 0.49, 7.6, 8.5, 9.1], "bonds_at_the_saddle": "Si–Si 3.86 Å", "log10_prefactor": 12.8}, {"step": "SiH3* → SiH2* + H*", "times": "5/2", "rev-vdW-DF2": [0.0, 0.61, 6.9, 7.9, 8.7], "r²SCAN+rVV10": [0.0, 0.59, 7.1, 8.1, 8.8], "optB88-vdW": [0.0, 0.64, 6.5, 7.6, 8.4], "RPBE": [0.01, 0.56, 7.4, 8.3, 9.0], "bonds_at_the_saddle": "Si–H 1.83 Å", "log10_prefactor": 13.3}, {"step": "SiH2* → SiH* + H*", "times": "5", "rev-vdW-DF2": [-0.3, 0.32, 9.5, 10.0, 10.4], "r²SCAN+rVV10": [-0.38, 0.19, 10.9, 11.2, 11.4], "optB88-vdW": [-0.24, 0.39, 8.8, 9.4, 9.9], "RPBE": [-0.25, 0.24, 10.3, 10.7, 10.9], "bonds_at_the_saddle": "Si–H 1.88 Å", "log10_prefactor": 12.8}, {"step": "SiH* → Si* + H*", "times": "5", "rev-vdW-DF2": [0.0, 0.35, 9.8, 10.4, 10.8], "r²SCAN+rVV10": [0.0, 0.4, 9.2, 9.9, 10.4], "optB88-vdW": [0.08, 0.36, 9.7, 10.3, 10.7], "RPBE": [-0.04, 0.26, 10.7, 11.2, 11.5], "bonds_at_the_saddle": "Si–H 2.01 Å", "log10_prefactor": 13.5}, {"step": "Si* + O* → SiO*", "times": "2", "rev-vdW-DF2": [0.19, 0.59, 6.7, 7.8, 8.6], "r²SCAN+rVV10": [0.29, 0.74, 5.2, 6.5, 7.5], "optB88-vdW": [0.12, 0.58, 6.9, 8.0, 8.7], "RPBE": [0.26, 0.59, 6.8, 7.8, 8.6], "bonds_at_the_saddle": "O–Si 2.30 Å", "log10_prefactor": 13.0}, {"step": "SiO* → SiO(g)", "times": "2", "rev-vdW-DF2": [2.32, 2.32, -7.3, -3.2, -0.3], "r²SCAN+rVV10": [2.62, 2.62, -10.6, -5.8, -2.6], "optB88-vdW": [2.24, 2.24, -6.5, -2.5, 0.3], "RPBE": [1.66, 1.66, -0.3, 2.6, 4.7], "log10_prefactor": 17.2}, {"step": "2 H* → H2*", "times": "15/2", "note": "Its top is the highest of several saddles.", "rev-vdW-DF2": [1.01, 1.18, 2.1, 4.3, 6.0], "r²SCAN+rVV10": [1.17, 1.29, 0.9, 3.4, 5.2], "optB88-vdW": [0.96, 1.14, 2.5, 4.7, 6.3], "RPBE": [0.86, 1.11, 2.8, 5.0, 6.5], "bonds_at_the_saddle": "H–H 0.76 Å", "log10_prefactor": 14.8}, {"step": "H2* → H2(g)", "times": "15/2", "rev-vdW-DF2": [0.06, 0.06, 11.4, 11.4, 11.3], "r²SCAN+rVV10": [0.05, 0.05, 11.5, 11.4, 11.4], "optB88-vdW": [0.07, 0.07, 11.3, 11.2, 11.2], "RPBE": [-0.01, 0.0, 12.2, 12.0, 11.8], "log10_prefactor": 11.9}]}]}, "competing_reactions": {"fastest_steps_of_each_reactant_and_ligand": {"MoO2Br2*": [{"step": "MoO2Br2* → MoO2Br* + Br*, with no saddle by assumption", "values": "as above"}, {"step": "MoO2Br2* → MoOBr2* + O*", "rev-vdW-DF2": [-1.03, 0.4, 9.0, 9.7, 10.2], "r²SCAN+rVV10": [-1.1, 0.45, 8.5, 9.3, 9.9], "optB88-vdW": [-1.04, 0.39, 9.1, 9.8, 10.3], "RPBE": [-1.03, 0.4, 9.0, 9.7, 10.3], "bonds_at_the_saddle": "Mo–O 2.38 Å", "log10_prefactor": 13.2}, {"step": "MoO2Br2* → MoO2Br* + Br*", "rev-vdW-DF2": [-0.78, 0.52, 8.1, 9.0, 9.7], "r²SCAN+rVV10": [-0.75, 0.62, 7.1, 8.2, 9.0], "optB88-vdW": [-0.81, 0.42, 9.2, 10.0, 10.5], "RPBE": [-0.83, 0.14, 12.1, 12.4, 12.5], "bonds_at_the_saddle": "Mo–Br 3.34 Å", "log10_prefactor": 13.6}, {"step": "MoO2Br2* → MoO2Br2(g)", "rev-vdW-DF2": [2.96, 2.96, -11.6, -6.2, -2.5], "r²SCAN+rVV10": [3.33, 3.33, -15.6, -9.6, -5.4], "optB88-vdW": [2.85, 2.85, -10.4, -5.3, -1.7], "RPBE": [0.96, 0.96, 9.7, 11.3, 12.4], "log10_prefactor": 19.7}]}, "the_precursor_alone": {"about": "One dose and purge of the precursor on the clean face at 400 °C, in rev-vdW-DF2's simulation.", "gases_given_off_less_taken_up_per_nm2": {"MoO2Br2(g)": -15, "MoOBr3(g)": 9.3, "MoBr4(g)": 0.051, "SiBr2(g)": 0.049, "MoOBr2(g)": 0.0085}, "left_on_each_nm2": {"O*": 20, "SiBr2*": 0.5}, "one_of_its_routes": "1/12 Mo5Si3(s) + MoO2Br2(g) → 1/4 Mo3Si(s) + 2/3 MoOBr3(g) + 4/3 O*", "steps": [{"step": "MoO2Br2(g) → MoO2Br2*", "values": "as above"}, {"step": "MoO2Br2* → MoOBr2* + O*", "times": "2/3", "values": "as above"}, {"step": "MoO2Br2* → MoO2Br* + Br*, with no saddle by assumption", "times": "1/3", "values": "as above"}, {"step": "MoO2Br* → MoO2* + Br*", "times": "1/3", "values": "as above"}, {"step": "MoOBr2* + Br* → MoOBr3*", "times": "2/3", "rev-vdW-DF2": [0.88, 1.13, 0.8, 2.8, 4.3], "r²SCAN+rVV10": [0.96, 1.21, -0.1, 2.2, 3.8], "optB88-vdW": [0.85, 1.09, 1.2, 3.2, 4.6], "RPBE": [0.72, 0.94, 2.8, 4.5, 5.7], "bonds_at_the_saddle": "Mo–Br 3.46 Å", "log10_prefactor": 12.8}, {"step": "MoOBr3* → MoOBr3(g)", "times": "2/3", "rev-vdW-DF2": [3.66, 3.66, -18.3, -11.7, -7.1], "r²SCAN+rVV10": [3.82, 3.82, -20.0, -13.1, -8.3], "optB88-vdW": [3.55, 3.55, -17.1, -10.7, -6.2], "RPBE": [1.78, 1.78, 1.7, 4.8, 7.0], "log10_prefactor": 20.5}, {"step": "MoO2* → MoO* + O*", "times": "1/3", "values": "as above"}, {"step": "MoO* → Mo(s) + O*, as at a kink, with no saddle by assumption", "times": "1/3", "values": "as above"}, {"step": "3/4 Mo5Si3(s) → 5/4 Mo3Si(s) + Si*", "times": "1/5", "reaction_energy_eV": {"rev-vdW-DF2": 0.93, "r²SCAN+rVV10": 1.01, "optB88-vdW": 0.9, "RPBE": 0.94}}, {"step": "5/3 Mo(s) + Si* → 1/3 Mo5Si3(s)", "times": "1/5", "reaction_energy_eV": {"rev-vdW-DF2": -1.21, "r²SCAN+rVV10": -1.34, "optB88-vdW": -1.14, "RPBE": -1.21}}]}, "by_thermodynamics": {"about": "Each reactant's most favourable overall reaction by itself or with the film, whatever its rate, among the calculated solids and this network's gases, by rev-vdW-DF2's free energy at 300 °C.", "MoO2Br2": {"reaction": "11/8 Mo5Si3(s) + MoO2Br2(g) → 21/8 Mo3Si(s) + SiO2(s) + 1/2 SiBr4(g)", "electronic energy, and free energy at 200, 300 and 400 °C with each gas at 1 bar, in eV": {"rev-vdW-DF2": [-3.68, -2.92, -2.78, -2.64], "r²SCAN+rVV10": [-4.26, -3.5, -3.36, -3.22], "optB88-vdW": [-3.89, -3.13, -2.99, -2.85], "RPBE": [-2.57, -1.81, -1.67, -1.53]}, "agreement": "The functionals agree on the sign at 300 °C, where they differ by up to 1.69 eV, or 63% of its mean size."}, "Si2H6": {"reaction": "2/7 Mo5Si3(s) + Si2H6(g) → 10/7 MoSi2(s) + 3 H2(g)", "electronic energy, and free energy at 200, 300 and 400 °C with each gas at 1 bar, in eV": {"rev-vdW-DF2": [-1.66, -2.59, -2.76, -2.93], "r²SCAN+rVV10": [-1.66, -2.59, -2.76, -2.93], "optB88-vdW": [-1.24, -2.17, -2.34, -2.52], "RPBE": [-1.24, -2.17, -2.34, -2.51]}, "agreement": "The functionals agree on the sign at 300 °C, where they differ by up to 0.42 eV, or 16% of its mean size."}}, "decomposition_in_the_gas": {"method": "Single points in Gaussian bases in our DFT code, on PBE0-D3(BJ) structures, for the single steps that a search with the learned potential OrbMol-v2 found likeliest. Saddles have transition-state theory's rates, and bonds that break without one a ceiling, from rejoining at every collision. The rates are for 10 Pa of the vapour in 100 Pa of N2, and are forward ones alone, so less is lost where the products rejoin. Surfaces, chains and routes of several steps aren't counted, and can be far faster. Against 5 measured rates of silanes' and aluminium alkyls' eliminations at high pressure, the rates were off by a mean factor of 18.1 in ωB97M-V, 19.8 in PBE0-D3(BJ) and 86.0 in r²SCAN-D4. As free-energy barriers, in ωB97M-V, 8 differences between them of over 0.2 eV (0.68 on average) were 29% off, and 100% had the right sign. So ωB97M-V missed our pass mark (tenfold, with differences under 50% off and 85% right in sign). No transition metal's rate was checked, nor the slowing at low pressure. These rates aren't in the simulation.", "MoO2Br2": {"fastest_at_400_°C": "MoO2Br2 → MoO2Br + Br", "log10 of a ceiling on the calculated channels' forward rate per second at 200, 300 and 400 °C": {"ωB97M-V": [-20.3, -14.4, -10.3], "PBE0-D3(BJ)": [-22.4, -16.1, -11.7], "r²SCAN-D4": [-24.1, -17.5, -12.9], "ωB97M(2)": [-22.9, -16.5, -12.0], "CCSD(T)": [-22.0, -15.8, -11.5]}}, "Si2H6": {"fastest_at_400_°C": "Si2H6 → SiH4 + SiH2", "doubts": ["Some of these results are doubtful; see the notes after them."], "log10 of the calculated channels' forward rate per second at 200, 300 and 400 °C": {"ωB97M-V": [-7.6, -3.8, -1.2], "PBE0-D3(BJ)": [-9.8, -5.4, -2.5], "r²SCAN-D4": [-9.9, -5.5, -2.6], "ωB97M(2)": [-8.0, -4.1, -1.5], "CCSD(T)": [-8.0, -4.1, -1.5]}, "notes_on_the_results": {"doubts": ["This molecule is one of the check's. At 327 °C and high pressure, ωB97M-V's rate for single molecules is 25 times too fast."]}}}}, "simulated_growth": {"about": "Simulated every 25 °C. Growth is the metal's atoms a nm² in the last cycle, and counts from 0.15. It's unlimited, as in chemical vapour deposition, if it's over 30 or if a dose of the precursor by itself still deposits over a quarter as much after 200 to 1,900 s of it, on the shared steps, which lack any traps or routes that this cycle's add. That deposit may then still be changing, by tenfold or more. What one reactant deposits otherwise is named at about that share, and etching is a net loss of the metal. Such rates assume an endless supply of gas. Self-limited growth needn't be saturated, since the cycle may clear the residues that stop a reactant by itself. A window is where growth is self-limited, the metal's share of the deposit is within 9 at.% of the film's, the precursor doesn't go on depositing with its residues, and no foreign solid is named. One is named only if it's favoured at the end of every dose (in unlimited growth, of the precursor's), among the elements and the incomplete set of compounds, nearly all binary, that were calculated. The face also has to hold over one atom a nm² of each of its foreign elements, even if only in whole ligands, so a solid may be favoured within a window too. Of several, the one that gains most for each of its atoms is named, though another may be more stable. Where the cycles swing, and no solid passes that test in all of them, one that passes it in over half of them is named. All four functionals put every checked deposition from a halide, a carbonyl or RuO4 too far uphill, by about half of its enthalpy's mean size, so a lack of growth, or etching, may be false even where they agree.", "doubt": "MoOBr2 or SiO leaves as fast as its vapour pressure in the model allows at 550 to 650 °C in rev-vdW-DF2; 375 °C in r²SCAN+rVV10; 550 to 650 °C in optB88-vdW; 425 to 550 °C in RPBE. That rate is an upper bound, and the pressure can be several powers of ten off, so any etching, onset or end of growth there is unsure. Near or below the simulated amounts of O*, DFT's layers rebuild the face or react, so their saturation is unsure, and a real face may go on reacting.", "rev-vdW-DF2": {"outcomes": {"50 to 550 °C": "no growth of Mo5Si3, with solid SiO2 favoured", "575 to 650 °C": "self-limited growth, off the film's composition, with solid SiO2 favoured"}, "°C": [100, 150, 200, 250, 300, 350, 400], "Mo in a cycle": [0, 0, 0, 0, 0, 0, 0], "Si in a cycle": [0, 0.0087, 0, 0, 0, 0, 0], "Mo from the precursor alone": [0, 0.0092, 0, 0, 0, 0, 0], "still_changing_in_the_last_cycle": "150 °C", "earlier_cycles_that_did_grow_where_the_last_doesn't,_if_ten_or_more": {"175 °C": 15}, "where_the_layer_swings_from_cycle_to_cycle_so_that_the_last_ones'_mean_is_given": "625 °C", "at_400_°C_where_the_cycles_give_no_growth": {"left_on_each_nm2": {"O*": 20, "Si*": 18}}}, "r²SCAN+rVV10": {"outcomes": {"50 to 650 °C": "no growth of Mo5Si3, with solid SiO2 favoured"}, "°C": [100, 150, 200, 250, 300, 350, 400], "Mo in a cycle": [0, 0, 0, 0, 0, 0, 0], "Si in a cycle": [0, 0, 0, 0, 0, 0, 0], "Mo from the precursor alone": [0, 0, 0, 0, 0, 0, 0], "still_changing_in_the_last_cycle": "175 to 200 °C", "at_400_°C_where_the_cycles_give_no_growth": {"left_on_each_nm2": {"O*": 20, "Si*": 18}}}, "optB88-vdW": {"outcomes": {"50 to 575 °C": "no growth of Mo5Si3, with solid SiO2 favoured", "600 to 650 °C": "self-limited growth, off the film's composition, with solid SiO2 favoured"}, "°C": [100, 150, 200, 250, 300, 350, 400], "Mo in a cycle": [0, 0, 0, 0, 0, 0, 0], "Si in a cycle": [0, 0.0074, 0, 0, 0, 0, 0], "Mo from the precursor alone": [0, 0.023, 0, 0, 0, 0, 0], "still_changing_in_the_last_cycle": "150 °C", "earlier_cycles_that_did_grow_where_the_last_doesn't,_if_ten_or_more": {"175 °C": 14}, "where_the_layer_swings_from_cycle_to_cycle_so_that_the_last_ones'_mean_is_given": "575 °C", "at_400_°C_where_the_cycles_give_no_growth": {"left_on_each_nm2": {"O*": 20, "Si*": 15}}}, "RPBE": {"outcomes": {"50 to 425 °C": "no growth of Mo5Si3, with solid SiO2 favoured", "450 to 475 °C": "self-limited growth, off the film's composition, with solid SiO2 favoured", "500 to 525 °C": "self-limited growth, off the film's composition", "550 to 650 °C": "self-limited growth, off the film's composition; a dose converts or removes nearly all of the main solid within reach, so the amounts may depend on that assumed depth"}, "°C": [100, 150, 200, 250, 300, 350, 400], "Mo in a cycle": [0, 0, 0, 0, 0, 0, 0.021], "Si in a cycle": [0, 0, 0, 0, 0, 0, 0.042], "Mo from the precursor alone": [0, 0, 0, 0, 0, 0, -0.005], "earlier_cycles_that_did_grow_where_the_last_doesn't,_if_ten_or_more": {"125 °C": 11}, "at_400_°C_where_the_cycles_give_no_growth": {"left_on_each_nm2": {"Si*": 12, "O*": 9.9}, "most_limiting_step": "SiO* → SiO(g), in the dose and purge of Si2H6. Its barrier on the bare face is 1.66 eV. Made ten times faster both ways, it raises the growth a few cycles later from 0.021 to 0.19, the most of 14 tried that pile up no residue. Over the last 20 of 200 more cycles the mean growth is 0.21 with that haste, and 0.021 without. The gas's vapour pressure may be what limits it."}}, "rev-vdW-DF2, if every adsorbate crowds every other": {"50 to 575 °C": "no growth of Mo5Si3, with solid SiO2 favoured", "600 to 650 °C": "self-limited growth, off the film's composition, with solid SiO2 favoured"}, "rev-vdW-DF2, if a metal atom can join or leave the film with one halogen, as at a kink": {"50 to 550 °C": "no growth of Mo5Si3, with solid SiO2 favoured", "575 to 650 °C": "self-limited growth, off the film's composition, with solid SiO2 favoured"}}, "one_simulated_cycle": {"about": "Cycle 5 of rev-vdW-DF2's simulation at 575 °C, on each nm². Only the largest amounts are given.", "doses": [{"dose": "MoO2Br2", "gases_given_off_less_taken_up": {"MoO2Br2(g)": -0.28, "SiBr2(g)": 0.19, "SiO(g)": 0.15, "MoOBr2(g)": 0.065, "MoOBr3(g)": 0.013}, "left_after_its_purge": {"O*": 20, "Si*": 17}, "change_in_solids": {"MoSi2(s)": 0.2}}, {"dose": "Si2H6", "gases_given_off_less_taken_up": {"H2(g)": 1.6, "Si2H6(g)": -0.53, "SiO(g)": 0.32}, "left_after_its_purge": {"O*": 20, "Si*": 18}, "change_in_solids": {}}]}, "simulated_window_up_to_400_°C": {"rev-vdW-DF2": "none", "r²SCAN+rVV10": "none", "optB88-vdW": "none", "RPBE": "none", "agreement": "No functional has one.", "rev-vdW-DF2, if every adsorbate crowds every other": "none", "rev-vdW-DF2, if a metal atom can join or leave the film with one halogen, as at a kink": "none"}}